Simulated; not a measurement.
{"formula": "NbRhZn", "space_group": "Imm2", "property": "orbital make-up of the electronic states", "method": {"name": "r²SCAN, with Löwdin's projections of the states", "program": "our DFT code", "known_error": "In our tests on 61 crystals, our DFT code and VASP agreed within 0.05 eV on a centre and 1 point on a share nine times in ten, but another choice of orbitals often changes a share by 10 to 60% of itself, and typically moves a centre by 0.1 eV, or by 0.3 for an early metal's d and 0.7 for a metal's p."}, "notes": ["Our DFT code projects the states on free atoms' orbitals, made orthogonal by Löwdin's method, and our own script averages over energy, so counts and shares are approximate.", "A shell's centre is the mean energy of the middle 80% of its filled states, over all its element's atoms, and its marks are the means around their 10% and 90% points. Its count includes its share of the bonds, so a formally empty shell has one too.", "In our tests against measurement (in arXiv:1505.05245 and arXiv:2007.11150), r²SCAN put the d states of Zn and Cd 1.6 to 3.2 eV too high.", "Energies are from the Fermi level, and states are counted down to −12 eV, or −17 for Nb 4d and Zn 3d. A shell may have gaps between its marks, so its centre is a mean and needn't be a level. Weight in a distant band can pull a mark far out, and the centre too.", "Densities of states are of both spins, and are converged to about 5%, except beside narrow peaks and in dips. Those at the Fermi level are averaged over about 0.1 eV, so beside a steep edge they take in its tail.", "The rest of the states lies in shells that aren't named, such as most elements' outer s, or in no orbital, as between the atoms. Most metals' empty p shells aren't projected on, so their neighbours' counts and shares take in part of that weight."], "values": {"filled_shells": {"Nb 4d": {"electrons_per_atom": 4.5, "centre_eV": -2.58, "lower_mark_eV": -5.5, "upper_mark_eV": -0.5}, "Rh 4d": {"electrons_per_atom": 8.4, "centre_eV": -2.99, "lower_mark_eV": -4.7, "upper_mark_eV": -1.3}, "Zn 3d": {"electrons_per_atom": 9.9, "centre_eV": -7.67, "lower_mark_eV": -7.9, "upper_mark_eV": -7.3}}, "states_at_the_fermi_level_per_eV_per_atom": 0.52, "mean_states_per_eV_per_atom_in_ranges_from_the_fermi_level": {"−1.5 to 0 eV": 0.6, "−0.3 to 0 eV": 0.52, "0 to 0.3 eV": 0.62, "0 to 1.5 eV": 0.64}, "shares_at_the_fermi_level_percent": {"Nb 4d": 60, "Rh 4d": 25, "Zn 3d": 1, "the rest": 14}, "states_at_the_fermi_level_per_eV_per_atom_of_its_element": {"Nb 4d": 0.94, "Rh 4d": 0.39, "Zn 3d": 0.018}}, "structure": {"cell": {"a": 2.833, "b": 3.862, "c": 8.215}, "sites": [["Nb", "2a", 0, 0, 0], ["Rh", "2a", 0, 0, 0.3261], ["Zn", "2a", 0, 0, 0.6708]], "relaxed_in": "r²SCAN", "starting_structure": "a calculated one from the Alexandria database"}, "ground_state": {"method": "r²SCAN", "program": "our DFT code", "energy_above_hull_meV_per_atom": 90, "magnetic_order": "none"}, "notes_on_the_results": {"notes": ["Within 1.5 eV of the Fermi level the density of states, per eV and atom and averaged over about 0.1 eV, is highest (0.93) at the lower end of that range. Within 1.5 eV of the Fermi level it is lowest (0.51) at −0.10 eV."]}, "run_times": {"this_property": ["Our DFT code, r²SCAN single point with density of states (3 atoms, 13×13×13 k-mesh, 24×24×24 k-mesh for the density of states): 28 s on 16 vCPUs (Intel Xeon)."]}}